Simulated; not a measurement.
{"material": "amorphous Mg₀.₇Zr₀.₃O₁.₃ on 4H-SiC", "family": "amorphous insulators on GaN and silicon carbide", "design": {"channel": "4H-SiC", "host": "Mg", "guest": "Zr", "share": 0.3, "nitrogen": 0}, "what": "one cell of amorphous Mg₀.₇Zr₀.₃O₁.₃", "formula": "Mg35Zr15O65", "method": "Quenched from the melt with the learned potential PET-MAD, which also gave the vibrations, and relaxed with its cell in r²SCAN (our DFT code). The gap with vibrations is from one snapshot, so its difference from the gap at rest is noisy. A gap is at Γ. It passes over one filled level for every 20 anions, and up to as many empty ones that are spread over fewer than ten atoms. The optical permittivity is from r²SCAN in VASP.", "check_against_measurements": {"summary": "Barriers for holes were compared with 18 photoemission values from three groups, mostly of simple oxides on GaN. A change of insulator within one group's values was 0.63 eV off, against 1.03 eV for predicting no change, but among the metal oxides alone it was hardly better than predicting no change. Barriers for electrons failed the same check (1.6 eV off, no better than no change), and oxynitrides, the interface's own dipole and the other properties are unchecked.", "properties": {"barrier for holes": {"bar": "missed, with an error in a change of 0.63 eV, where 0.5 was allowed and predicting no change gives 1.03", "least_change_taken_as_resolved": "0.65 eV"}}, "failed": {"barrier for electrons": "an error in a change of 1.63 eV, against a bar of 0.50 and 1.60 for predicting no change"}}, "known_limit": "Against 12 measured cases on GaN and SiC, ten of this method's conduction edges were within about 0.8 eV, as often high as low. MgO's was about 3 eV too low, and that of an oxide of Al and Ti 1.5 eV too high. So a change in the barrier for electrons between insulators was no better than predicting none.", "caveats": ["By our own rule, a cell is partly crystallised if its cations' strongest Bragg peak is over half a perfect crystal's. Glassy ones have 0.15 to 0.4 of it, and some lie between.", "The hybrid's gaps of these glasses can miss those of real films by about 2 eV either way. Silica's is 9.9 eV against a measured 8.9 (Afanas'ev and Stesmans, 2000), and MgO's barriers on GaN are 2.3 eV for holes and 0.1 for electrons, against a measured 1.2 and 2.8 (Supardan and colleagues, 2019)."], "quench_ps": 14.1, "partly_crystallised": false, "density_g_cm3": 3.917, "optical_permittivity_zz": 3.499, "gap_ev": {"r2scan": 4.196, "hse06": 5.181, "dielectric_dependent_pbe0": 6.25, "dielectric_dependent_pbe0_with_vibrations": 6.042}, "cations": {"Mg": {"anions_around": 4.743, "median_bond_angstrom": 2.034}, "Zr": {"anions_around": 6.333, "median_bond_angstrom": 2.111}}, "largest_force_left_ev_angstrom": 0.023, "structure_from_learned_potential": {"lattice_angstrom": [[11.133, 0.0, 0.0], [0.0, 11.133, 0.0], [0.0, 0.0, 11.133]], "sites_fractional": [["O", 0.7406, 0.2023, 0.4818], ["O", 0.754, 0.2277, 0.9907], ["O", 0.0773, 0.4816, 0.9418], ["O", 0.426, 0.438, 0.3702], ["Mg", 0.0227, 0.4016, 0.2838], ["O", 0.1181, 0.3835, 0.4407], ["O", 0.4577, 0.7877, 0.0625], ["Mg", 0.3815, 0.3449, 0.6568], ["Mg", 0.1914, 0.2306, 0.4191], ["Mg", 0.7582, 0.8201, 0.8777], ["O", 0.1295, 0.1747, 0.034], ["Mg", 0.3338, 0.738, 0.9403], ["Mg", 0.023, 0.7119, 0.6246], ["Zr", 0.5389, 0.9058, 0.436], ["Mg", 0.7379, 0.0571, 0.0438], ["O", 0.1832, 0.3646, 0.1972], ["Mg", 0.0877, 0.7631, 0.1714], ["Zr", 0.9451, 0.5944, 0.8633], ["Mg", 0.7635, 0.6039, 0.5854], ["Mg", 0.7516, 0.3815, 0.4595], ["O", 0.3446, 0.6513, 0.3791], ["O", 0.7407, 0.704, 0.0104], ["O", 0.6482, 0.3572, 0.2965], ["O", 0.8478, 0.053, 0.6769], ["Mg", 0.8071, 0.8399, 0.3818], ["Mg", 0.2438, 0.9483, 0.2339], ["O", 0.8927, 0.4772, 0.3866], ["O", 0.1657, 0.093, 0.3084], ["O", 0.5956, 0.96, 0.0577], ["O", 0.9964, 0.7079, 0.0066], ["O", 0.4744, 0.8101, 0.8335], ["Mg", 0.2448, 0.506, 0.4305], ["O", 0.6672, 0.554, 0.4462], ["Zr", 0.4019, 0.693, 0.2052], ["Zr", 0.459, 0.953, 0.9311], ["O", 0.1367, 0.8356, 0.3335], ["Mg", 0.1232, 0.3121, 0.9033], ["Mg", 0.9745, 0.6406, 0.3746], ["O", 0.5588, 0.0736, 0.8297], ["O", 0.1107, 0.6266, 0.4901], ["O", 0.418, 0.2309, 0.2445], ["O", 0.9102, 0.0044, 0.3856], ["O", 0.8196, 0.4322, 0.6198], ["O", 0.4119, 0.8979, 0.2881], ["Mg", 0.8511, 0.3362, 0.7706], ["Zr", 0.6634, 0.0598, 0.6721], ["O", 0.8707, 0.7283, 0.5195], ["Zr", 0.5865, 0.2502, 0.9066], ["O", 0.2832, 0.355, 0.9843], ["O", 0.2782, 0.9013, 0.8983], ["Zr", 0.1816, 0.915, 0.7294], ["Zr", 0.7681, 0.303, 0.1605], ["Mg", 0.6968, 0.5334, 0.9994], ["Zr", 0.2893, 0.2336, 0.1107], ["O", 0.5434, 0.3744, 0.5585], ["Zr", 0.1907, 0.5167, 0.0858], ["O", 0.8921, 0.7421, 0.7715], ["O", 0.0776, 0.9384, 0.1149], ["O", 0.6049, 0.5937, 0.6707], ["O", 0.8537, 0.7152, 0.2681], ["Mg", 0.6345, 0.7899, 0.1319], ["Mg", 0.9243, 0.0802, 0.8313], ["O", 0.6566, 0.8879, 0.2893], ["Mg", 0.2368, 0.7583, 0.4659], ["O", 0.6931, 0.13, 0.1976], ["O", 0.1881, 0.7293, 0.7149], ["O", 0.6885, 0.8806, 0.7301], ["O", 0.3759, 0.5239, 0.1244], ["O", 0.2147, 0.3559, 0.7372], ["O", 0.2513, 0.9253, 0.5375], ["O", 0.9951, 0.24, 0.7976], ["Zr", 0.5049, 0.0608, 0.1925], ["O", 0.6952, 0.2463, 0.7498], ["Mg", 0.729, 0.0709, 0.3616], ["Mg", 0.559, 0.7629, 0.6949], ["Mg", 0.4215, 0.4569, 0.9483], ["Mg", 0.9827, 0.8777, 0.9757], ["O", 0.3083, 0.5765, 0.8863], ["O", 0.5069, 0.0122, 0.5889], ["Mg", 0.1797, 0.0131, 0.9868], ["Mg", 0.514, 0.4463, 0.2046], ["O", 0.4755, 0.1717, 0.0281], ["Mg", 0.7383, 0.569, 0.2914], ["O", 0.8387, 0.9659, 0.9443], ["Mg", 0.8865, 0.6372, 0.1205], ["O", 0.5777, 0.4073, 0.0296], ["O", 0.2514, 0.0846, 0.7265], ["O", 0.5402, 0.0894, 0.3718], ["Mg", 0.3468, 0.0671, 0.584], ["Zr", 0.0808, 0.9757, 0.4449], ["O", 0.0723, 0.1453, 0.5317], ["Mg", 0.845, 0.8735, 0.6357], ["O", 0.5752, 0.6283, 0.219], ["O", 0.9295, 0.2548, 0.2167], ["Zr", 0.4975, 0.5671, 0.4975], ["O", 0.3367, 0.5168, 0.5989], ["O", 0.4997, 0.755, 0.5273], ["Zr", 0.5034, 0.2728, 0.4116], ["O", 0.239, 0.704, 0.1058], ["Mg", 0.0367, 0.114, 0.1807], ["O", 0.8054, 0.4833, 0.8674], ["O", 0.7988, 0.4857, 0.1379], ["O", 0.3469, 0.2282, 0.5135], ["Mg", 0.9924, 0.4614, 0.5415], ["Mg", 0.6349, 0.4193, 0.7002], ["Mg", 0.8939, 0.1346, 0.5294], ["O", 0.03, 0.5429, 0.7064], ["O", 0.3279, 0.0327, 0.1022], ["O", 0.0311, 0.8928, 0.6055], ["Zr", 0.2182, 0.5429, 0.7357], ["O", 0.0577, 0.5765, 0.2098], ["O", 0.4894, 0.3692, 0.8045], ["O", 0.7123, 0.9437, 0.5045], ["O", 0.0618, 0.9728, 0.8516], ["Mg", 0.1311, 0.2078, 0.6854]]}, "structure_after_r2scan": {"lattice_angstrom": [[11.167, 0.036, -0.097], [0.036, 10.998, -0.105], [-0.097, -0.105, 11.25]], "sites_fractional": [["O", 0.7395, 0.2042, 0.4789], ["O", 0.7492, 0.2259, 0.9945], ["O", 0.0702, 0.4771, 0.9506], ["O", 0.4284, 0.4388, 0.368], ["Mg", 0.0243, 0.4009, 0.2811], ["O", 0.1197, 0.3845, 0.4356], ["O", 0.4555, 0.7901, 0.0703], ["Mg", 0.3818, 0.3456, 0.653], ["Mg", 0.1883, 0.2286, 0.4209], ["Mg", 0.7534, 0.8195, 0.8797], ["O", 0.1338, 0.1732, 0.0328], ["Mg", 0.3382, 0.7395, 0.9456], ["Mg", 0.0252, 0.7129, 0.6248], ["Zr", 0.5359, 0.9074, 0.4385], ["Mg", 0.7393, 0.0554, 0.0468], ["O", 0.1874, 0.3646, 0.1967], ["Mg", 0.0858, 0.7629, 0.1717], ["Zr", 0.9457, 0.5921, 0.8649], ["Mg", 0.7645, 0.6032, 0.5883], ["Mg", 0.7556, 0.3824, 0.4582], ["O", 0.343, 0.653, 0.3798], ["O", 0.7378, 0.7028, 0.0115], ["O", 0.6508, 0.3607, 0.2961], ["O", 0.8473, 0.0555, 0.6783], ["Mg", 0.8021, 0.8366, 0.3873], ["Mg", 0.2419, 0.9474, 0.237], ["O", 0.8932, 0.4758, 0.383], ["O", 0.1598, 0.0903, 0.3113], ["O", 0.5992, 0.9575, 0.0589], ["O", 0.9931, 0.7056, 0.0107], ["O", 0.4888, 0.8065, 0.8438], ["Mg", 0.2468, 0.5046, 0.4247], ["O", 0.6686, 0.5557, 0.4481], ["Zr", 0.4008, 0.6946, 0.2085], ["Zr", 0.4633, 0.9566, 0.9327], ["O", 0.1321, 0.8333, 0.3347], ["Mg", 0.1239, 0.3114, 0.9032], ["Mg", 0.974, 0.6409, 0.3728], ["O", 0.5627, 0.0699, 0.8289], ["O", 0.1087, 0.6242, 0.4908], ["O", 0.4278, 0.2331, 0.2372], ["O", 0.9042, 0.9994, 0.392], ["O", 0.8293, 0.4313, 0.6164], ["O", 0.4088, 0.896, 0.292], ["Mg", 0.8512, 0.3346, 0.7645], ["Zr", 0.6627, 0.0577, 0.6733], ["O", 0.8707, 0.7273, 0.5236], ["Zr", 0.5847, 0.2492, 0.9054], ["O", 0.2816, 0.3554, 0.9818], ["O", 0.2853, 0.9037, 0.8935], ["Zr", 0.1822, 0.9202, 0.7266], ["Zr", 0.7684, 0.301, 0.1634], ["Mg", 0.6966, 0.5296, 0.9967], ["Zr", 0.2946, 0.234, 0.1067], ["O", 0.5438, 0.3746, 0.5586], ["Zr", 0.1889, 0.516, 0.0883], ["O", 0.8967, 0.7463, 0.779], ["O", 0.079, 0.9371, 0.1125], ["O", 0.6075, 0.594, 0.6711], ["O", 0.8475, 0.7136, 0.2702], ["Mg", 0.6335, 0.7867, 0.1344], ["Mg", 0.9261, 0.0796, 0.8326], ["O", 0.6517, 0.8913, 0.2907], ["Mg", 0.2352, 0.7571, 0.4717], ["O", 0.6921, 0.1286, 0.1999], ["O", 0.2008, 0.7354, 0.6982], ["O", 0.691, 0.8789, 0.7286], ["O", 0.3745, 0.5234, 0.1236], ["O", 0.215, 0.3606, 0.7307], ["O", 0.248, 0.9303, 0.5348], ["O", 0.9963, 0.2399, 0.7972], ["Zr", 0.5055, 0.0549, 0.1949], ["O", 0.6934, 0.2478, 0.7512], ["Mg", 0.7271, 0.068, 0.3619], ["Mg", 0.5587, 0.7636, 0.6967], ["Mg", 0.4172, 0.4576, 0.9467], ["Mg", 0.9829, 0.8744, 0.9701], ["O", 0.3053, 0.5801, 0.8828], ["O", 0.5042, 0.0171, 0.589], ["Mg", 0.1829, 0.0077, 0.9891], ["Mg", 0.5127, 0.4439, 0.2028], ["O", 0.47, 0.1653, 0.0178], ["Mg", 0.736, 0.564, 0.2925], ["O", 0.8396, 0.967, 0.9441], ["Mg", 0.883, 0.6363, 0.1222], ["O", 0.5738, 0.4073, 0.0273], ["O", 0.2508, 0.0901, 0.7234], ["O", 0.5382, 0.0897, 0.3727], ["Mg", 0.3442, 0.0713, 0.5824], ["Zr", 0.0773, 0.9751, 0.4446], ["O", 0.068, 0.1491, 0.5308], ["Mg", 0.8475, 0.873, 0.6403], ["O", 0.5731, 0.6278, 0.2227], ["O", 0.9319, 0.2521, 0.2132], ["Zr", 0.4986, 0.568, 0.4968], ["O", 0.3402, 0.518, 0.5944], ["O", 0.4987, 0.7572, 0.5299], ["Zr", 0.5055, 0.2738, 0.4102], ["O", 0.2376, 0.7059, 0.1084], ["Mg", 0.0422, 0.1147, 0.1753], ["O", 0.8036, 0.483, 0.8628], ["O", 0.7968, 0.4832, 0.1359], ["O", 0.3475, 0.2298, 0.508], ["Mg", 0.9967, 0.4636, 0.537], ["Mg", 0.631, 0.4196, 0.7035], ["Mg", 0.8904, 0.1342, 0.5318], ["O", 0.036, 0.549, 0.7104], ["O", 0.3282, 0.0324, 0.1094], ["O", 0.0308, 0.8955, 0.6069], ["Zr", 0.2234, 0.5483, 0.7279], ["O", 0.0567, 0.5773, 0.2116], ["O", 0.4865, 0.3692, 0.8033], ["O", 0.7077, 0.9426, 0.5074], ["O", 0.0645, 0.9708, 0.8526], ["Mg", 0.1284, 0.2125, 0.6833]]}, "run_times": ["r²SCAN and HSE06 on the channel's crystal in our DFT code (8 atoms): 8 s on 16 vCPUs (Intel Xeon).", "melt, quench and vibrations of the glass with PET-MAD, 6 runs (115 atoms): 1,404 to 2,401 s each on 4 vCPUs (AMD EPYC, Intel Xeon).", "r²SCAN relaxation of the glass in our DFT code, 6 runs (115 atoms): 132 to 711 s each on 16 vCPUs (AMD EPYC, Intel Xeon).", "levels of the glass in our DFT code, once with HSE06 and twice with dielectric-dependent PBE0, 6 runs (115 atoms): 248 to 459 s each on 16 vCPUs (AMD EPYC, Intel Xeon).", "melt and quench of the insulator on the channel with PET-MAD, 10 runs (288 atoms): 887 to 1,908 s each on 16 vCPUs (AMD EPYC, Intel Xeon).", "r²SCAN relaxation of the stack in our DFT code, 10 runs (384 atoms): 233 to 343 s each on 16 vCPUs (AMD EPYC)."]}